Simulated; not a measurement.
{"formula": "AgIn5Se4S4", "space_group": "P-42m", "property": "Bader charges", "method": {"name": "r²SCAN+rVV10, with Bader's analysis of the density", "program": "our DFT code", "known_error": "In our tests on over 100 crystals, our DFT code's and VASP's mean charges of an element differed by 0.01 e in the median, and by about 0.3 e at most, in perchlorates, where our DFT code's match a calculation with all the electrons."}, "notes": ["Sites are numbered by element in the order of the structure's list, and are given only where an element's atoms differ by 0.05 e or more.", "A Bader charge is not an oxidation state: in a salt it's usually smaller, and in an alloy it also counts how the atoms share the space.", "Our own script averages the atoms' charges, and gives any maximum of the density on a bond between two like atoms of a non-metal or metalloid to those atoms.", "The remaining notes are on the crystal's structure and ground state.", "r²SCAN+rVV10 puts Cu's and Ag's filled d levels too high, so such a compound's gap is typically 0.6 to 1.1 eV too narrow, and can close."], "values": {"mean_charges_e": {"Ag": 0.29, "In": 1.22, "Se": -0.7, "S": -0.9}, "charges_of_unlike_sites_e": {"In1": 1.32, "In2": 1.2}, "mean_basin_volumes_Å3": {"Ag": 23.4, "In": 19.9, "Se": 32.8, "S": 30.1}}, "structure": {"cell": {"a": 5.71, "c": 11.484}, "sites": [["Ag", "1a", 0, 0, 0], ["In", "1b", 0.5, 0.5, 0.5], ["In", "4m", 0, 0.5, 0.2566], ["Se", "4n", 0.2755, 0.2755, 0.1227], ["S", "4n", 0.2338, 0.2338, 0.6081]], "relaxed_in": "r²SCAN+rVV10", "starting_structure": "a calculated one, made by putting other elements into a structure from the Materials Project or the Crystallography Open Database and relaxing it with the learned potential PET-OMat"}, "ground_state": {"method": "r²SCAN+rVV10", "program": "our DFT code", "energy_above_hull_meV_per_atom": 37, "magnetic_order": "none"}, "run_times": {"this_property": ["Our DFT code, r²SCAN+rVV10 single point with Bader charges (14 atoms, 100 k-points): 33 s on 4 vCPUs (AMD EPYC)."]}}